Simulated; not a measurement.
{"formula": "MgCoRh2C", "space_group": "P4/mmm", "property": "electric field gradients and quadrupole couplings", "method": {"name": "r²SCAN", "program": "dft", "known_error": "In our tests on 74 crystals, none a known magnet or with a U, 83 quadrupole couplings lay typically 10% from the measured ones, but small ones can be far off, and in four salts with nearly degenerate d orbitals Fe's Mössbauer splittings were mostly 1.6 to 3 times too large."}, "notes": ["The gradients are for atoms at rest. Vzz is the tensor's principal value of largest size. A coupling is the size of eQVzz/h, for the isotope's tabulated quadrupole moment Q (Stone, IAEA, INDC(NDS)-0833, 2021).", "The remaining notes are on the crystal's structure and ground state.", "r²SCAN puts the magnetic metals Cr, Fe and Co too low in energy beside many of their compounds, so one that has been made can seem unstable, most of all where that element is among its competing phases.", "r²SCAN can give a metal moments that are too large, or that the real one lacks, and can choose the wrong order."], "caution": "Some of these results are doubtful; see the notes after them.", "structure": {"cell": {"a": 4.043, "c": 3.796}, "sites": [["Mg", "1a", 0, 0, 0], ["Co", "1c", 0.5, 0.5, 0], ["Rh", "2e", 0, 0.5, 0.5], ["C", "1d", 0.5, 0.5, 0.5]], "relaxed_in": "r²SCAN", "starting_structure": "a calculated one from the Alexandria database"}, "values": {"sites": {"Mg": {"Vzz_1e21_V_per_m2": -0.5, "asymmetry": 0.27, "isotope": "25Mg", "quadrupole_coupling_size_MHz": 2.4, "highest_NQR_line_MHz": 0.71}, "Co": {"Vzz_1e21_V_per_m2": -6.37, "asymmetry": 0.3, "Vzz_axis": "along c (towards a neighbouring C)", "isotope": "59Co", "quadrupole_coupling_size_MHz": 64.7, "highest_NQR_line_MHz": 13.7}, "Rh": {"Vzz_1e21_V_per_m2": 2.01, "asymmetry": 0.23}, "C": {"Vzz_1e21_V_per_m2": -0.46, "asymmetry": 0.16}}}, "ground_state": {"method": "r²SCAN", "program": "dft", "energy_above_hull_meV_per_atom": 38, "magnetic_order": "antiferromagnetic"}, "notes_on_the_results": {"notes": ["By Löwdin's projections, Co's d orbitals hold 7.79 electrons, and dxy + dx²−y² − (dxz + dyz)/2 − dz² is +0.13, with z along the axis of Vzz. These counts move charge from anions to cations, so they compare only between sites with like neighbours, and to about 0.03 electron. A positive imbalance makes Vzz more positive, but uneven p orbitals, which aren't counted, often outweigh it.", "At Mg, Rh and C, a coarser mesh of k-points may change the gradient by up to a quarter, or by 0.04 × 10²¹ V/m² where it is small.", "The gradients are those of the magnetic state, whose order, uneven filling of the orbitals or slight distortion can give a site a gradient or an asymmetry that the structure's symmetry forbids. Where it makes a site's atoms differ, the largest is given. Vzz runs from −1.41 to +2.01 at Rh. An NQR line leaves out the hyperfine field of that order, which would split it."]}, "run_times": {"this_property": ["r²SCAN single point with electric field gradients, 2 runs (10 atoms, spin-polarised): 44 s (1,440 k-points) and 68 s (2,940 k-points) on 16 vCPUs (AMD EPYC).", "r²SCAN single point (10 atoms, 700 k-points, spin-polarised): 25 s on 16 vCPUs (AMD EPYC).", "Together these used 37 vCPU-minutes."]}}